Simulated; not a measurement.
{"formula": "RbBePO4", "space_group": "Pna2_1", "property": "orbital make-up of the electronic states", "method": {"name": "r²SCAN, with Löwdin's projections of the states", "program": "our DFT code", "known_error": "In our tests on 61 crystals, our DFT code and VASP agreed within 0.05 eV on a centre and 1 point on a share nine times in ten, but another choice of orbitals often changes a share by 10 to 60% of itself, and typically moves a centre by 0.1 eV, or by 0.3 for an early metal's d and 0.7 for a metal's p."}, "notes": ["Our DFT code projects the states on free atoms' orbitals, made orthogonal by Löwdin's method, and our own script averages over energy, so counts and shares are approximate.", "A shell's centre is the mean energy of the middle 80% of its filled states, over all its element's atoms, and its marks are the means around their 10% and 90% points. Its count includes its share of the bonds, so a formally empty shell has one too.", "What a shell has below the lowest energy that is counted, as in the 2s bands of N, O and F, is left out, so its count can be short.", "Energies are from the valence-band top, and states are counted down to −12 eV, or −17 for Rb 4p. A shell may have gaps between its marks, so its centre is a mean and needn't be a level. Weight in a distant band can pull a mark far out, and the centre too.", "The shares of the highest filled and the lowest empty state are means over any states that are degenerate with them. Those within 0.3 eV can differ, since a flatter band nearby can outweigh that state.", "These states are calculated without spin–orbit coupling, which would split Rb 4p.", "The remaining notes are on the crystal's structure and ground state.", "The gap in r²SCAN is typically 20 to 30% too narrow, by our tests."], "caution": "Some of these results are doubtful; see the notes after them.", "values": {"filled_shells": {"Rb 4p": {"electrons_per_atom": 6.0, "centre_eV": -8.57, "lower_mark_eV": -8.7, "upper_mark_eV": -8.1}, "P 3p": {"electrons_per_atom": 1.1, "centre_eV": -5.16, "lower_mark_eV": -6.5, "upper_mark_eV": -2.4}, "O 2p": {"electrons_per_atom": 5.1, "centre_eV": -2.69, "lower_mark_eV": -6.5, "upper_mark_eV": -0.4}}, "shares_within_0.3_eV_of_the_valence_band_top_percent": {"O 2p": 98, "the rest": 2}, "shares_within_0.3_eV_of_the_conduction_band_bottom_percent": {"O 2p": 2, "the rest": 98}, "shares_of_the_highest_filled_state_percent": {"O 2p": 99, "the rest": 1}, "shares_of_the_lowest_empty_state_percent": {"the rest": 99}}, "structure": {"cell": {"a": 8.603, "b": 8.62, "c": 5.005}, "sites": [["Rb", "4a", 0.0033, 0.2036, 0], ["Be", "4a", 0.1782, 0.4111, 0.4923], ["P", "4a", 0.1851, 0.584, 0.9909], ["O", "4a", 0.0087, 0.5986, 0.9873], ["O", "4a", 0.2435, 0.2403, 0.414], ["O", "4a", 0.2396, 0.4612, 0.7871], ["O", "4a", 0.2418, 0.5359, 0.2706]], "relaxed_in": "r²SCAN", "starting_structure": "a calculated one from the Materials Project"}, "ground_state": {"method": "r²SCAN", "program": "our DFT code", "energy_above_hull_meV_per_atom": 0, "magnetic_order": "none"}, "notes_on_the_results": {"notes": ["The highest energy at which Rb 4p holds most of the states is −8.24 eV, with no empty range between that and the next filled states.", "The rest of the states lies in shells that aren't named, such as most elements' outer s, or in no orbital, as between the atoms. At the conduction-band bottom it is so large that the named shells are a poor description. Most metals' empty p shells aren't projected on, so their neighbours' counts and shares take in part of that weight."]}, "run_times": {"this_property": ["Our DFT code, r²SCAN single point with density of states (28 atoms, 45 k-points, 539-point k-mesh for the density of states): 1.9 min on 16 vCPUs (Intel Xeon)."]}}